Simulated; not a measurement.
{"formula": "Rh6IrZn", "space_group": "C2/m", "property": "plasma frequency and Fermi velocity", "method": {"name": "r²SCAN", "program": "The DFT code and BoltzTraP2 26.3.1", "known_error": "In our tests on 28 metals, its plasma frequencies missed the measured ones by 13% in the median and were mostly too high, most of all in the magnets Fe and FeSn, at 1.7 and 2.6 times the measured."}, "notes": ["BoltzTraP2 interpolated the bands from 12751 irreducible k-points. The sums over the Fermi surface are at 300 K, without spin–orbit coupling. The plasma frequency is Drude's, unscreened. All electrons are taken to have one mean free path λ, which isn't calculated. Correlations that make electrons heavier are left out."], "structure": {"cell": {"a": 8.472, "b": 3.808, "c": 7.641, "beta": 116.95}, "sites": [["Rh", "4i", 0.246, 0, 0.8716], ["Rh", "4i", 0.2512, 0, 0.3771], ["Rh", "4i", 0.4983, 0, 0.7545], ["Ir", "2a", 0, 0, 0], ["Zn", "2c", 0, 0, 0.5]], "relaxed_in": "r²SCAN", "starting_structure": "a calculated one from the Alexandria database"}, "values": {"plasma_frequency_eV": 3.77, "rms_fermi_velocity_1e5_m_per_s": 2.78, "resistivity_times_mean_free_path_1e-16_ohm_m2": 10.6, "lowest_plasma_frequency_eV": 3.67, "highest_plasma_frequency_eV": 3.88, "resistivity_times_mean_free_path_along_best_axis_1e-16_ohm_m2": 10.0, "resistivity_times_mean_free_path_along_worst_axis_1e-16_ohm_m2": 11.2}, "ground_state": {"method": "r²SCAN", "program": "dft", "energy_above_hull_meV_per_atom": 22, "magnetic_order": "none"}, "notes_on_the_results": {"notes": ["The plasma frequency is 3.88 eV at 7° from [10−1], 3.77 at 14° from [101] and 3.67 along b, with a root mean square of 3.77. On their own k-mesh, these sums have 0.97 states per eV and atom at the Fermi level.", "The resistivity times λ is 10.0 × 10⁻¹⁶ Ω m² at 8° from [10−1], 10.6 along b and 11.2 at 15° from [101], with a harmonic mean of 10.6."]}, "run_times": {"this_property": ["r²SCAN single point with band energies, 23 runs (8 atoms, 400 k-points): from 10 s to 39 s (both of those: bands at 1,159 k-points) on 16 vCPUs, summing to 7.9 min.", "BoltzTraP2, band interpolation and Boltzmann transport, 3 runs (8 atoms, 9 bands): from 3 s (202 irreducible k-points) to 10 s (1,440 irreducible k-points) on 4 vCPUs (Intel Xeon), summing to 17 s.", "BoltzTraP2, band interpolation and Boltzmann transport, 2 runs (8 atoms, 9 bands): 91 s (4,437 irreducible k-points) and 10 min (12,751 irreducible k-points) on 32 vCPUs (AMD EPYC).", "Together these used 8.3 vCPU-hours."]}}